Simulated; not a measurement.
{"formula": "Fe4Co3", "space_group": "R-3m", "property": "magnetocrystalline anisotropy and orbital moments", "method": {"name": "r²SCAN with spin–orbit coupling, in the projected form, by second variation, summed by tetrahedra", "program": "dft", "known_error": "On 20 ferromagnetic metals in our tests, given their measured structures and orders, it had the measured easy direction for 16 and the anisotropy constant within a factor of two for 10, but another order can reverse its sign. r²SCAN has no unique form for spins that can tilt. On 60 random magnets with small cells, in the DFT code but with smearing, older PAW data and coarser k-meshes, the spin–orbit part in its multicollinear form, which we trust less, differed from the projected form's by a median of 21%, and had the other sign for 6. In the projected form, second variation came within 10% of self-consistent runs for 56 of the 58 of those that had both."}, "notes": ["The anisotropy is for 0 K, and includes the dipolar energy. We haven't tested the orbital moments against measurements.", "An element's sites are numbered as they come in the structure.", "The remaining notes are on the crystal's structure and ground state.", "r²SCAN puts the magnetic metals Cr, Fe and Co too low in energy beside many of their compounds, so one that has been made can seem unstable, most of all where that element is among its competing phases.", "r²SCAN can give a metal moments that are too large, or that the real one lacks, and can choose the wrong order."], "caution": "The crystal's structure or ground state is in some doubt; see the notes after the results.", "structure": {"cell": {"a": 4.012, "c": 17.155}, "sites": [["Fe", "6c", 0, 0, 0.143], ["Fe", "6c", 0, 0, 0.4275], ["Co", "3a", 0, 0, 0], ["Co", "6c", 0, 0, 0.286]], "relaxed_in": "r²SCAN", "starting_structure": "a calculated one from the Alexandria database"}, "values": {"anisotropy_constant_MJ_per_m3": -0.23, "anisotropy_energy_meV_per_magnetic_atom": -0.016, "easy_plane_at_right_angles_to": "c", "direction_is_clear_of_the_k_point_error": true, "field_that_turns_it_out_of_the_plane_T": 0.24, "spin_magnetisation_T": 2.44, "orbital_moments_μB": {"spins along c": {"Fe1": 0.051, "Fe2": 0.05, "Co1": 0.088, "Co2": 0.072}, "spins along a": {"Fe1": 0.052, "Fe2": 0.051, "Co1": 0.084, "Co2": 0.072}}}, "ground_state": {"method": "r²SCAN", "program": "dft", "energy_above_hull_meV_per_atom": 89, "magnetic_order": "ferromagnetic"}, "notes_on_the_results": {"notes": ["Spin–orbit coupling is added to the collinear state by second variation. In r²SCAN the spin moments within atomic spheres are Fe1 2.82, Fe2 2.89, Co1 2.11, Co2 2.03 μB. The magnetic atoms are taken to be those of Fe1, Fe2, Co1 and Co2.", "The spins lie in the plane at right angles to c. Along c they cost 0.0165 meV per magnetic atom more, so K = −0.232 MJ/m³, to within about 0.020 from the k-points and how they are summed.", "In meV per magnetic atom, the energy along a less that along c is made of −0.0168 from spin–orbit coupling in second variation with smearing, +0.0021 from removing the smearing and −0.0018 from the dipolar fields between the atoms (without a sample's shape). Half the change in each element's spin–orbit energy is Fe +0.0014, Co −0.0177. That splits what two elements cause together equally between them, and would add up to the first part if second order were exact.", "Orbital moments are means over a site's atoms, projected on orthogonalised (Löwdin) atomic orbitals, in second variation, and positive where parallel to the atom's spin.", "As a magnet it has no easy axis, and so no magnetic hardness.", "The dipolar part is summed over the spin density of the run without spin–orbit coupling. It leaves out each atom's field on itself, taking an atom to be all the points that lie nearest to it.", "In its projected form, r²SCAN sees the spin density only along the direction that is being tested, so a tilt of the spins away from that direction has no exchange field.", "The finest k-mesh has 4,000 points. The directions' energies are summed on it by tetrahedra, which have no smearing but converge more slowly with the k-mesh. The density, the spin and orbital moments and the elements' shares have a Gaussian smearing of 0.1 eV. The PAW data and the cutoff, of 561 eV, are the defaults of the DFT code.", "The remaining notes are on the crystal's structure and ground state.", "Another structure of this formula, one from Alexandria in space group I4/mmm, lies 83 meV per atom below the crystal."]}, "run_times": {"this_property": ["r²SCAN single point (7 atoms, 500 k-points, spin-polarised): 27 s on 4 vCPUs (Intel Xeon).", "NumPy and SciPy, dipolar sum over the spin density: 4 s on 4 vCPUs (Intel Xeon).", "r²SCAN single point with force-theorem magnetic anisotropy, continued from the converged state (7 atoms, 500 k-points, 4,000-point k-mesh for the non-self-consistent bands, spin-polarised): 3.6 min on 4 vCPUs (Intel Xeon).", "Together these used 17 vCPU-minutes."]}}